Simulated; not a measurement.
{"reaction": "HfCp2(NEt2)2 → HfCp2(NEt2) + NEt2", "what": "Loss of NEt2 from bis(cyclopentadienyl)bis(diethylamido)hafnium as a radical, in the gas", "ligands": {"Cp": "cyclopentadienyl", "NEt2": "diethylamido"}, "about": "Each species is calculated as one uncharged molecule in vacuum, in its lowest form found, whatever its form in a real solid, liquid or vapour. Molecules are chosen to fill series, and some have never been made.", "series": ["Loss of NEt2 from MCp2(NEt2)2 as a radical, in the gas", "Loss of X from HfCp2X2 as a radical, in the gas", "Loss of NEt2 from Hf(NEt2)ₙCp₄₋ₙ as a radical, in the gas"], "method": {"program": "The DFT code, in Gaussian basis sets, with all electrons and scalar relativity (X2C).", "structures": "Shapes, conformers and spins were searched with the learned potential OrbMol-v2. The lowest few of each spin were then relaxed in PBE0-D3(BJ), which also gave the harmonic vibrations. That used x2c-TZVPPall on C and H, and the energies' basis on other atoms.", "energies": "Single points on those structures, each with a search for lower electronic states, in x2c-TZVPPall (quadruple zeta from K on) with added diffuse functions, and with no counterpoise correction. Open shells are unrestricted, and so is a singlet where that lowers it. Each species has the spin that is lowest in ωB97M-V, which is the main method. ωB97M(2) is a double hybrid. Its second-order term can fail badly for a partly filled d shell, above all in the first row.", "thermal_terms": "An ideal gas at 1 bar, of rigid rotors with PBE0-D3(BJ)'s unscaled harmonic vibrations. The entropy of modes under about 100 cm⁻¹ is damped by Grimme's formula. Only one conformer counts, so entropies and free energies of floppy molecules are rough. All the methods share these terms, and the spin–orbit shift.", "charges_and_bond_orders": "Intrinsic charges and spin populations come from the DFT code's own form of intrinsic atomic orbitals, and bond orders are Wiberg–Mayer indices in similar orbitals.", "spin_orbit_coupling": "Its shift is that of self-consistent two-component PBE0, in a triple-zeta basis with spin–orbit core potentials on heavy atoms. A light degenerate radical has its first-order lowering instead, and a free F, Cl or Br atom has its hydride's shift plus that lowering (an atom's from the DFT code's built-in PBE atom)."}, "check_against_measurements": "This reaction counts as unchecked, as the check had too few cases like it. On 30 measured transition metals' bond enthalpies (nearly all to F, Cl or methyl, and none of them to Zr or Hf), ωB97M-V is off by a mean of 18 kJ/mol (4.8%), and passes the marks that were set beforehand.", "check_of_the_search": "Of 139 random reactions that were searched again, with 2.5 times the effort and other random starts, 0 of 263 species and 2 of 32 saddles came out over 4 kJ/mol lower. The largest fall in a barrier was 41 kJ/mol (13%). The reaction enthalpies moved by a mean of 0.1 kJ/mol (0.04%). That leaves out 1 whose repeat hadn't ended.", "products_less_reactants": {"enthalpy_at_298_K_kJ_per_mol": {"ωB97M-V": 303.8, "PBE0-D3(BJ)": 283.5, "r²SCAN-D4": 274.9, "ωB97M(2)": 310.3}, "agreement": "The 4 values agree on its sign. They span 35 kJ/mol, or 12% of ωB97M-V's.", "its_parts_kJ_per_mol": {"ωB97M-V electronic energy": 316.7, "spin–orbit shift": 0.1, "PBE0-D3(BJ) zero-point energy": -14.5, "heating to 298 K": 1.5}, "PBE0-D3(BJ)_entropy_at_298_K_J_per_mol_K": 217, "ωB97M-V_Gibbs_energy_at_1_bar_kJ_per_mol": {"298 K": 239, "500 K": 195, "700 K": 152}, "D3(BJ)_dispersion's_part_of_PBE0's_value_kJ_per_mol": 44.8}, "the_broken_bond_in_PBE0-D3(BJ)": {"ligand": "NEt2", "distances_Å": {"Hf–N": 2.085}, "bond_order": 0.92, "relaxed_force_constant_N_per_m": 241, "ligand's_intrinsic_charge_e": -0.32, "ligand's_Bader_charge_e": -0.6, "electronic_energy_to_part_the_unrelaxed_fragments_kJ_per_mol": 370, "their_relaxation_afterwards_kJ_per_mol": {"the rest": -55, "the ligand": -20}}, "ceilings_on_the_rate": {"method": "A rough ceiling, as no path was searched: the equilibrium constant, times the rate at which the two products would rejoin if every collision of hard spheres 5 Å across did so, and at most kT/h. A barrier to rejoining, a change of spin or the need to line up makes the real rate lower, perhaps by powers of ten. It's the forward rate alone, in the high-pressure limit, so a small molecule at a reactor's pressure can be far slower, and a surface far faster. The rates aren't checked against measurements, and an error of 10 kJ/mol changes one 8-fold at 300 °C. The methods share their entropies, whose error can be tenfold too, and isn't in the spread.", "200 °C": {"log10_of_the_rate_per_s": {"ωB97M-V": -12.5, "PBE0-D3(BJ)": -10.2, "r²SCAN-D4": -9.3, "ωB97M(2)": -13.2}, "spread_across_methods_in_powers_of_ten": 3.9, "in_ωB97M-V": {"set_by": "the products' parting", "ΔH_kJ_per_mol": 302, "log10_of_the_prefactor_of_exp(−ΔH/RT)_per_s": 20.9}}, "300 °C": {"log10_of_the_rate_per_s": {"ωB97M-V": -6.7, "PBE0-D3(BJ)": -4.8, "r²SCAN-D4": -4.0, "ωB97M(2)": -7.3}, "spread_across_methods_in_powers_of_ten": 3.2, "in_ωB97M-V": {"set_by": "the products' parting", "ΔH_kJ_per_mol": 301, "log10_of_the_prefactor_of_exp(−ΔH/RT)_per_s": 20.8}}, "400 °C": {"log10_of_the_rate_per_s": {"ωB97M-V": -2.6, "PBE0-D3(BJ)": -1.0, "r²SCAN-D4": -0.4, "ωB97M(2)": -3.1}, "spread_across_methods_in_powers_of_ten": 2.7, "in_ωB97M-V": {"set_by": "the products' parting", "ΔH_kJ_per_mol": 300, "log10_of_the_prefactor_of_exp(−ΔH/RT)_per_s": 20.7}}}, "species": [{"species": "HfCp2(NEt2)2", "name": "bis(cyclopentadienyl)bis(diethylamido)hafnium", "formula": "C18H30HfN2", "spin": "singlet", "starts_relaxed": {"by the learned potential": 56, "by DFT, until clearly higher": 2}, "in_PBE0-D3(BJ)": {"bonds_to_the_centre": [{"ligand": "Cp", "count": 2, "binds": "by 5 of its 5 possible donor atoms", "distances_Å": {"Hf–C": [2.526, 2.53, 2.544, 2.57, 2.58]}, "sum_of_those_bonds'_orders": 1.12, "ligand's_intrinsic_charge_e": -0.32}, {"ligand": "NEt2", "count": 2, "distances_Å": {"Hf–N": 2.085}, "bond_order": 0.92, "relaxed_force_constant_N_per_m": 241, "ligand's_intrinsic_charge_e": -0.32}], "angles_degrees": {"Cp–Hf–Cp": [124], "Cp–Hf–N": [106, 111], "N–Hf–N": [97]}, "centre's_charge_e": {"intrinsic": 1.3, "Bader": 2.31}, "dipole_moment_D": 0.49, "highest_filled_level_eV": -5.27, "orbital_gap_eV": 4.96, "zero_point_energy_kJ_per_mol": 1175.4, "entropy_at_298_K_J_per_mol_K": 665, "strongest_harmonic_infrared_bands_[cm⁻¹,km/mol]": [[818, 228], [826, 145], [1043, 163], [2941, 152], [3120, 139]], "atoms_Å": "Hf 0.000 0.000 0.000; C -1.887 1.376 -1.071; C -0.889 1.198 -2.061; C -0.838 -0.167 -2.382; C -1.784 -0.841 -1.578; C -2.452 0.123 -0.795; H -2.187 2.310 -0.625; H -0.266 1.972 -2.481; H -0.172 -0.629 -3.091; H -1.979 -1.902 -1.586; H -3.241 -0.068 -0.087; C -1.416 -1.519 1.530; C -1.280 -0.266 2.161; C 0.076 -0.110 2.527; C 0.778 -1.239 2.082; C -0.148 -2.111 1.457; H -2.330 -1.942 1.145; H -2.073 0.440 2.357; H 0.498 0.745 3.030; H 1.839 -1.406 2.181; H 0.069 -3.074 1.025; C 1.389 -3.242 -1.704; C 2.118 -2.304 -0.750; N 1.676 -0.927 -0.822; C 2.308 -0.215 -1.923; C 3.825 -0.098 -1.824; H 1.490 -2.912 -2.740; H 0.322 -3.277 -1.470; H 1.787 -4.258 -1.641; H 2.000 -2.675 0.269; H 3.193 -2.368 -0.951; H 2.062 -0.672 -2.896; H 1.896 0.796 -1.954; H 4.332 -1.047 -2.001; H 4.122 0.265 -0.839; H 4.193 0.607 -2.573; C -0.464 3.577 1.525; C 0.330 3.188 0.283; N 0.891 1.854 0.335; C 2.143 1.824 1.077; C 3.267 2.659 0.473; H 0.148 3.504 2.426; H -1.324 2.917 1.655; H -0.828 4.605 1.455; H -0.314 3.283 -0.592; H 1.124 3.927 0.132; H 2.002 2.144 2.124; H 2.485 0.788 1.124; H 3.098 3.731 0.583; H 3.382 2.441 -0.589; H 4.210 2.429 0.975"}}, {"species": "HfCp2(NEt2)", "name": "bis(cyclopentadienyl)(diethylamido)hafnium", "formula": "C14H20HfN", "spin": "doublet", "⟨S²⟩_in_ωB97M-V": 0.753, "starts_relaxed": {"by the learned potential": 40, "by DFT, until clearly higher": 2}, "in_PBE0-D3(BJ)": {"bonds_to_the_centre": [{"ligand": "Cp", "count": 2, "binds": "by 5 of its 5 possible donor atoms", "distances_Å": {"Hf–C": [2.466, 2.48, 2.484, 2.492, 2.502]}, "sum_of_those_bonds'_orders": 1.31, "ligand's_intrinsic_charge_e": -0.34}, {"ligand": "NEt2", "count": 1, "distances_Å": {"Hf–N": 2.083}, "bond_order": 0.99, "relaxed_force_constant_N_per_m": 263, "ligand's_intrinsic_charge_e": -0.3}], "angles_degrees": {"Cp–Hf–Cp": [134], "Cp–Hf–N": [113]}, "centre's_charge_e": {"intrinsic": 0.99, "Bader": 1.86}, "centre's_intrinsic_spin_population": 0.92, "dipole_moment_D": 0.23, "highest_filled_level_eV": -3.87, "orbital_gap_eV": 2.92, "zero_point_energy_kJ_per_mol": 808.3, "entropy_at_298_K_J_per_mol_K": 546, "strongest_harmonic_infrared_bands_[cm⁻¹,km/mol]": [[789, 138], [817, 86], [1045, 86], [3114, 90], [3132, 88]], "atoms_Å": "Hf 0.000 0.000 0.000; C 1.767 -0.711 -1.587; C 1.410 0.606 -1.953; C 1.761 1.477 -0.894; C 2.391 0.694 0.103; C 2.395 -0.645 -0.322; H 1.643 -1.598 -2.188; H 0.942 0.900 -2.878; H 1.641 2.549 -0.878; H 2.767 1.067 1.043; H 2.785 -1.489 0.225; C -2.383 -0.729 0.029; C -2.397 0.649 0.307; C -1.916 1.335 -0.832; C -1.642 0.369 -1.826; C -1.895 -0.915 -1.286; H -2.659 -1.520 0.709; H -2.696 1.111 1.234; H -1.835 2.406 -0.940; H -1.292 0.572 -2.825; H -1.805 -1.857 -1.803; C 1.369 -2.542 2.736; C 1.310 -1.022 2.698; N 0.123 -0.519 2.014; C -0.963 -0.443 2.986; C -0.972 0.867 3.760; H 2.243 -2.890 3.294; H 1.420 -2.944 1.721; H 0.480 -2.962 3.210; H 2.216 -0.648 2.224; H 1.339 -0.637 3.726; H -1.927 -0.570 2.498; H -0.885 -1.277 3.697; H -1.128 1.706 3.078; H -1.765 0.876 4.512; H -0.022 1.033 4.271"}}, {"species": "NEt2", "name": "diethylaminyl radical", "formula": "C4H10N", "smiles": "CC[N]CC", "spin": "doublet", "⟨S²⟩_in_ωB97M-V": 0.754}], "run_times": ["search over shapes, conformers and spins, with the learned potential OrbMol-v2, 3 runs (15 to 51 atoms): 29 to 979 s each on 4 vCPUs (AMD EPYC).", "PBE0-D3(BJ) relaxations and vibrations, in the DFT code (51 atoms): 1,290 s on 32 vCPUs (Intel Xeon).", "single points in four functionals, with PBE0's charges and bond orders, in the DFT code (51 atoms): 569 s on 32 vCPUs (AMD EPYC).", "PBE0-D3(BJ) relaxations and vibrations, in the DFT code (36 atoms): 1,769 s on 16 vCPUs (AMD EPYC).", "single points in four functionals, with PBE0's charges and bond orders, in the DFT code (36 atoms): 688 s on 16 vCPUs (Intel Xeon).", "PBE0-D3(BJ) relaxations and vibrations, in the DFT code (15 atoms): 48 s on 4 vCPUs (AMD EPYC).", "single points in four functionals, with PBE0's charges and bond orders, in the DFT code (15 atoms): 64 s on 4 vCPUs (AMD EPYC).", "PBE0 single points without and with spin–orbit coupling, in the DFT code, 2 runs (36 to 51 atoms): 67 to 308 s each on 16 vCPUs (AMD EPYC).", "PBE0 single points without and with spin–orbit coupling, in the DFT code (15 atoms): 57 s on 4 vCPUs (AMD EPYC).", "PBE0-D3(BJ) single points of the two unrelaxed fragments, in the DFT code (36 atoms): 41 s on 16 vCPUs (AMD EPYC)."]}